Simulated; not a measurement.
{"material": "amorphous SiO₂/largely crystalline HfO₂ with an oxide layer of 50% Ba and 50% Te", "family": "dipole layers between amorphous silica and largely crystalline hafnia", "design": {"dopant": "Te", "codopant": "Ba", "share": 50}, "added_cations_1e14_per_cm2": {"Ba": 3.63, "Te": 3.63}, "method": "Learned potentials made this structure. NEP89 quenched the two films, and PET-MAD relaxed them, and then, with every mass set to 25 u, melted the middle of the stack at 5000 K, held it at 3200 K for 4.5 ps, cooled it to 1400 K in 9 ps and then to 100 K, and relaxed it. r²SCAN at 500 eV (PAW, Γ point, dipole correction) then relaxed it for up to 12 steps, towards 0.12 eV/Å. Atoms tagged 0 stayed where the potentials put them, and those tagged 2 moved as one body. The undoped stacks' and crystalline oxides' values were calculated beforehand in the DFT code, with the same PAW files. A threshold shift is the vacuum step of a blank, which is the same stack with a layer of HfO₂, less this stack's.", "check_against_measurements": "This method missed its check: for six elements, differences between mean shifts were 0.32 V off, where 0.25 was allowed and predicting no change gives 0.44. That supports a large change's direction, and not its size. The other quantities are unchecked. No measured shift was compared for Ba. No measured shift was compared for Te.", "limits": "There is no silicon channel, gate metal or fixed charge, and the layer was put at the interface by hand. The potentials have no explicit long-range electrostatics. PET-MAD's energies favour large dipoles more than r²SCAN's do, so it probably exaggerates differences between layers. The slab's free faces can set its gap. The melt's height is fixed by an assumed volume for each oxide, which the added thickness mostly repeats.", "note": "This is one small glass. Its step scatters from glass to glass by 0.6 to 1.2 V, depending on the layer, so only the mean of many is a prediction. A state's shares are as the DFT code divides it among the atoms, and another division would give other shares.", "zero_of_the_shifts": "The blank only adds HfO₂ to HfO₂, which should shift nothing, yet its vacuum step lies 0.26 ± 0.05 V from that of the stack with no layer, for an unknown cause. So the zero of these shifts is unsure by about that much, and those from the blank were mostly more negative than the measured ones.", "threshold_shift_of_all_cells_V": {"mean": -1.042, "standard_error": 0.08, "cells": 127, "mean_from_the_stack_with_no_layer": -0.766}, "r2SCAN": {"vacuum_step_hafnia_less_silica_eV": -0.389, "slab_gap_eV": 2.698, "highest_filled_state_shares": {"O": 0.95, "Si": 0.0, "Hf": 0.05, "Ba": 0.0, "Te": 0.0}, "lowest_empty_state_shares": {"O": 0.45, "Si": 0.0, "Hf": 0.02, "Ba": 0.01, "Te": 0.51}, "threshold_shift_V": -1.271, "largest_force_left_eV_per_angstrom": 0.253, "dopants": {"Ba": {"effective_coordination_number": 5.84, "oxygen_bond_angstrom": 2.723, "share_of_its_oxygens_on_Si": 0.25, "share_of_its_oxygens_on_Hf": 0.62}, "Te": {"effective_coordination_number": 2.93, "oxygen_bond_angstrom": 1.88, "share_of_its_oxygens_on_Si": 0.09, "share_of_its_oxygens_on_Hf": 0.55}}, "Si_O_Si_bridges": 46, "oxygens_on_one_Si": 4, "O_O_bonds": 0}, "structure_from_the_learned_potentials": {"cell_angstrom": [10.5, 10.5, 30.0], "elements": "O O O O O O Si O O O O Si O Si O O O O O O Si Si O O O Si O O Si Si O O Si O O O Si Si O O O Si O Si O Si O O O O O Si Si Si O O Si Si O Si O Si O Si O O O Si O O O Si O Hf Hf O O Hf O Hf Hf O O Hf O O Hf O O O O O Hf Hf Hf O O O O O O Hf O Hf O O O Hf O Hf O Hf Hf Hf O O Hf O O O O O O Hf O O O O O O O O Hf O O O Hf Hf O O Hf Hf O O O O O O Ba Ba O O Te O O O Ba Te O Te Ba Te O O", "tags": "01110010100100101010101110010100001011001011010001100111001001001101110112221122112222222111111122212222122211122111112121111222112112212122211111111111111111111111", "positions_angstrom": [[5.513, 0.102, 5.581], [9.769, 0.608, 9.9], [10.388, 6.411, 12.165], [6.181, 7.134, 10.399], [1.048, 9.253, 6.344], [4.401, 6.578, 8.469], [4.324, 3.632, 9.754], [0.268, 1.223, 5.54], [5.658, 0.857, 12.553], [9.171, 1.807, 7.526], [7.974, 6.078, 5.412], [4.49, 2.005, 12.39], [6.774, 4.021, 6.39], [9.333, 6.546, 8.153], [8.222, 0.512, 11.998], [2.059, 8.61, 8.658], [9.444, 8.809, 11.303], [5.366, 3.629, 8.472], [9.264, 6.621, 9.792], [2.837, 3.448, 9.031], [5.079, 7.699, 9.377], [8.251, 4.642, 6.19], [4.714, 4.829, 10.687], [3.817, 10.17, 18.836], [3.897, 5.827, 15.023], [6.03, 10.327, 8.595], [4.247, 4.987, 6.427], [6.459, 0.12, 10.117], [10.263, 1.562, 8.678], [2.489, 8.808, 10.176], [8.074, 7.434, 7.599], [4.642, 2.486, 6.172], [9.298, 1.867, 5.906], [9.106, 3.44, 5.468], [0.381, 0.397, 12.312], [2.879, 0.58, 6.08], [6.692, 10.495, 11.718], [1.421, 6.215, 11.614], [4.71, 0.629, 8.054], [7.489, 8.835, 5.485], [3.07, 1.201, 12.77], [4.408, 0.924, 6.464], [1.709, 7.685, 11.014], [1.838, 0.958, 11.742], [7.22, 0.104, 7.541], [3.654, 6.608, 13.68], [5.75, 8.758, 8.358], [9.016, 5.047, 7.579], [2.831, 7.26, 6.524], [1.575, 2.44, 11.168], [2.22, 10.316, 10.661], [1.318, 0.357, 6.46], [1.547, 7.996, 7.251], [1.506, 3.517, 9.958], [2.529, 5.896, 12.738], [1.351, 5.018, 10.536], [7.268, 7.373, 6.165], [4.265, 6.544, 6.847], [6.53, 8.994, 12.277], [5.257, 3.793, 6.859], [1.049, 0.831, 7.997], [6.337, 7.437, 11.976], [5.643, 7.14, 6.205], [7.098, 10.354, 5.929], [4.524, 2.288, 10.748], [4.066, 8.518, 10.345], [0.276, 7.023, 7.533], [9.611, 10.434, 11.369], [2.441, 8.218, 16.883], [0.167, 3.058, 9.177], [8.124, 0.929, 5.268], [9.232, 7.19, 11.329], [6.34, 0.246, 18.279], [0.486, 1.91, 24.302], [0.486, 7.165, 24.3], [5.739, 3.063, 24.723], [2.889, 8.1, 14.034], [6.139, 3.714, 19.338], [9.24, 8.315, 24.724], [9.237, 9.75, 23.196], [2.689, 3.456, 19.429], [9.104, 10.007, 21.089], [2.231, 8.313, 24.726], [7.486, 7.166, 24.305], [7.486, 0.661, 22.715], [3.985, 0.661, 22.713], [2.236, 4.499, 23.203], [5.737, 8.314, 24.732], [9.237, 5.872, 24.673], [5.747, 7.302, 20.677], [5.608, 10.074, 20.9], [2.374, 4.669, 21.115], [5.516, 8.742, 19.083], [2.184, 8.591, 19.265], [7.404, 0.395, 20.363], [2.91, 2.624, 17.549], [7.49, 3.387, 22.908], [3.986, 5.912, 22.718], [0.489, 5.904, 22.72], [0.746, 9.927, 18.996], [0.488, 3.378, 22.911], [3.986, 7.163, 24.304], [5.733, 0.623, 24.67], [2.235, 9.748, 23.195], [5.726, 8.357, 17.056], [0.486, 8.628, 22.902], [2.239, 5.87, 24.674], [5.738, 4.503, 23.199], [8.77, 1.838, 16.198], [3.684, 0.648, 20.685], [9.381, 7.265, 20.676], [5.736, 9.751, 23.201], [9.24, 4.501, 23.202], [7.576, 6.339, 20.628], [3.939, 7.503, 18.979], [7.302, 5.307, 18.946], [7.994, 0.222, 17.064], [2.177, 1.92, 20.548], [2.234, 3.06, 24.731], [5.768, 4.73, 21.098], [3.987, 3.386, 22.914], [7.79, 6.886, 15.308], [7.523, 8.518, 19.35], [4.028, 6.154, 20.593], [4.177, 4.799, 19.046], [9.235, 0.62, 24.668], [3.987, 8.634, 22.915], [0.486, 0.654, 22.717], [10.126, 4.389, 15.805], [9.299, 4.739, 21.077], [7.485, 5.913, 22.72], [9.115, 8.914, 17.055], [9.604, 8.894, 19.377], [9.237, 3.062, 24.728], [5.734, 5.872, 24.673], [2.171, 7.111, 20.712], [7.487, 1.917, 24.298], [0.49, 5.89, 20.478], [7.485, 8.635, 22.914], [2.235, 0.618, 24.667], [3.985, 1.913, 24.299], [4.499, 1.423, 17.639], [2.441, 9.662, 21.054], [7.358, 2.33, 20.148], [4.976, 3.236, 13.255], [4.588, 2.194, 19.627], [0.295, 7.357, 15.284], [8.842, 0.408, 18.829], [1.935, 5.314, 16.722], [6.916, 4.028, 11.553], [5.134, 6.86, 12.917], [7.842, 6.747, 12.135], [9.615, 2.899, 14.826], [4.354, 0.2, 15.975], [0.515, 7.316, 18.804], [5.848, 2.891, 17.407], [10.193, 2.109, 20.478], [1.634, 8.782, 15.348], [0.954, 4.432, 19.022], [5.407, 9.215, 15.431], [6.077, 4.481, 15.398], [9.149, 7.023, 16.497], [8.115, 3.551, 13.944], [7.02, 10.16, 15.352]]}, "structure_after_r2SCAN": {"cell_angstrom": [10.5, 10.5, 30.0], "elements": "O O O O O O Si O O O O Si O Si O O O O O O Si Si O O O Si O O Si Si O O Si O O O Si Si O O O Si O Si O Si O O O O O Si Si Si O O Si Si O Si O Si O Si O O O Si O O O Si O Hf Hf O O Hf O Hf Hf O O Hf O O Hf O O O O O Hf Hf Hf O O O O O O Hf O Hf O O O Hf O Hf O Hf Hf Hf O O Hf O O O O O O Hf O O O O O O O O Hf O O O Hf Hf O O Hf Hf O O O O O O Ba Ba O O Te O O O Ba Te O Te Ba Te O O", "tags": "01110010100100101010101110010100001011001011010001100111001001001101110112221122112222222111111122212222122211122111112121111222112112212122211111111111111111111111", "positions_angstrom": [[5.513, 0.102, 5.581], [9.769, 0.612, 9.897], [10.491, 6.408, 12.202], [6.28, 7.124, 10.314], [1.048, 9.253, 6.344], [4.401, 6.578, 8.469], [4.333, 3.612, 9.757], [0.268, 1.223, 5.54], [5.734, 0.933, 12.541], [9.171, 1.807, 7.526], [7.974, 6.078, 5.412], [4.41, 1.923, 12.372], [6.774, 4.021, 6.39], [9.333, 6.546, 8.153], [8.259, 0.487, 11.997], [2.059, 8.61, 8.658], [9.534, 8.797, 11.253], [5.366, 3.629, 8.472], [9.367, 6.615, 9.779], [2.837, 3.448, 9.031], [5.112, 7.681, 9.369], [8.251, 4.642, 6.19], [4.624, 4.837, 10.692], [4.693, 9.994, 18.663], [4.28, 5.838, 15.0], [6.03, 10.327, 8.595], [4.247, 4.987, 6.427], [6.479, 0.162, 10.093], [10.263, 1.562, 8.678], [2.526, 8.759, 10.167], [8.074, 7.434, 7.599], [4.642, 2.486, 6.172], [9.298, 1.867, 5.906], [9.106, 3.44, 5.468], [0.393, 0.359, 12.313], [2.879, 0.58, 6.08], [6.726, 10.54, 11.683], [1.541, 6.186, 11.702], [4.71, 0.629, 8.054], [7.489, 8.835, 5.485], [3.086, 0.985, 12.738], [4.408, 0.924, 6.464], [1.794, 7.614, 11.005], [1.84, 0.868, 11.721], [7.22, 0.104, 7.541], [3.951, 6.605, 13.666], [5.75, 8.758, 8.358], [9.016, 5.047, 7.579], [2.831, 7.26, 6.524], [1.622, 2.362, 11.177], [2.19, 10.255, 10.611], [1.318, 0.357, 6.46], [1.547, 7.996, 7.251], [1.54, 3.476, 10.0], [2.659, 5.986, 12.859], [1.431, 4.932, 10.694], [7.268, 7.373, 6.165], [4.265, 6.544, 6.847], [6.54, 9.018, 12.187], [5.257, 3.793, 6.859], [1.049, 0.831, 7.997], [6.49, 7.454, 11.871], [5.643, 7.14, 6.205], [7.098, 10.354, 5.929], [4.496, 2.258, 10.74], [4.109, 8.498, 10.345], [0.276, 7.023, 7.533], [9.639, 10.415, 11.359], [3.173, 8.117, 16.783], [0.193, 3.044, 9.206], [8.124, 0.929, 5.268], [9.367, 7.178, 11.314], [7.192, 0.05, 18.227], [1.381, 1.721, 24.105], [1.381, 6.976, 24.103], [6.634, 2.874, 24.527], [3.493, 8.204, 13.985], [7.048, 3.448, 19.229], [10.135, 8.125, 24.528], [10.132, 9.561, 23.0], [3.596, 3.3, 19.187], [9.964, 9.786, 20.883], [3.126, 8.123, 24.53], [8.381, 6.977, 24.108], [8.38, 0.472, 22.519], [4.88, 0.471, 22.517], [3.131, 4.31, 23.007], [6.632, 8.125, 24.536], [10.132, 5.683, 24.477], [6.663, 7.118, 20.49], [6.507, 9.856, 20.733], [3.317, 4.484, 20.892], [6.433, 8.558, 18.927], [3.064, 8.42, 19.06], [8.277, 0.259, 20.258], [3.845, 2.428, 17.347], [8.384, 3.198, 22.712], [4.881, 5.723, 22.522], [1.384, 5.714, 22.524], [1.606, 9.736, 18.758], [1.383, 3.188, 22.714], [4.88, 6.974, 24.108], [6.628, 0.434, 24.474], [3.13, 9.559, 22.998], [6.54, 8.12, 16.847], [1.381, 8.438, 22.705], [3.134, 5.681, 24.478], [6.633, 4.314, 23.002], [9.624, 2.073, 16.092], [4.557, 0.467, 20.497], [10.26, 7.099, 20.496], [6.631, 9.562, 23.004], [10.135, 4.312, 23.006], [8.483, 6.124, 20.411], [4.849, 7.319, 18.779], [8.094, 5.096, 18.705], [8.776, 0.476, 16.962], [3.076, 1.75, 20.291], [3.129, 2.87, 24.535], [6.656, 4.54, 20.906], [4.882, 3.197, 22.717], [8.498, 7.557, 14.796], [8.44, 8.172, 18.967], [4.928, 5.97, 20.398], [5.123, 4.628, 18.797], [10.13, 0.431, 24.472], [4.882, 8.445, 22.719], [1.38, 0.464, 22.52], [10.444, 4.777, 15.555], [10.163, 4.57, 20.853], [8.38, 5.724, 22.524], [9.944, 9.217, 16.743], [10.448, 8.733, 19.168], [10.132, 2.873, 24.532], [6.629, 5.683, 24.476], [3.065, 6.926, 20.495], [8.382, 1.728, 24.101], [1.366, 5.733, 20.289], [8.38, 8.445, 22.717], [3.13, 0.429, 24.47], [4.88, 1.724, 24.103], [5.389, 1.219, 17.452], [3.31, 9.492, 20.856], [8.296, 2.181, 20.082], [4.647, 3.167, 13.287], [5.483, 2.021, 19.455], [0.996, 7.657, 15.091], [9.677, 0.311, 18.705], [2.255, 5.321, 16.555], [6.572, 4.148, 12.154], [5.374, 6.735, 12.803], [7.964, 6.783, 12.08], [9.7, 3.336, 14.667], [5.035, -0.112, 15.867], [1.359, 7.121, 18.606], [6.876, 2.581, 17.285], [11.115, 1.926, 20.295], [2.428, 8.988, 15.374], [1.824, 4.241, 18.843], [6.284, 9.098, 15.268], [6.487, 5.248, 16.353], [9.78, 7.425, 16.064], [7.951, 3.929, 14.503], [7.682, 10.326, 15.386]]}, "run_times": ["melt and quench of 2 cells with the learned potential PET-MAD, 64 runs (164 atoms): 2,436 to 5,922 s each on 4 vCPUs (AMD EPYC, Intel Xeon).", "r²SCAN relaxation, 127 runs (164 atoms): 134 to 1,048 s each on 16 vCPUs (AMD EPYC, Intel Xeon).", "HSE06 single point, 4 runs (164 atoms): 400 to 877 s each on 16 vCPUs (AMD EPYC, Intel Xeon)."]}